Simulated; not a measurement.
{"formula": "Ag2Ge3Br8", "space_group": "C2/m", "property": "band gap", "method": {"name": "HSE06, without phonons or spin–orbit coupling, but for the values that name the coupling", "program": "dft", "known_error": "In our tests on 80 compounds of Cu or Ag, HSE06 missed the measured gap by 0.35 eV on average, and was usually too narrow."}, "notes": ["HSE06's band edges were sought on its k-mesh, at points where the ground state's bands lie at or near their edges, and where its own levels pointed to a narrower gap. So a place that symmetry doesn't fix is usually taken from those bands, and is only rough.", "Coordinates of k are in the reciprocal axes of the conventional cell."], "caution": "The crystal's structure or ground state is in some doubt; see the notes after the results.", "structure": {"cell": {"a": 13.901, "b": 7.996, "c": 6.914, "beta": 110.13}, "sites": [["Ag", "4i", 0.2448, 0, 0.4925], ["Ge", "2a", 0, 0, 0], ["Ge", "4h", 0, 0.2616, 0.5], ["Br", "4i", 0.1297, 0, 0.7689], ["Br", "4i", 0.3801, 0, 0.2593], ["Br", "8j", 0.1215, 0.2534, 0.2475]], "relaxed_in": "r²SCAN+rVV10", "starting_structure": "a calculated one from the Alexandria database"}, "values": {"band_gap_eV": 2.77, "gap_type": "indirect", "valence_top_at": "near k = (1, 0.3, 0)", "conduction_bottom_at": "near k = (0, 0, 0.22)", "least_direct_gap_eV": 2.96, "least_direct_gap_at": "zone-boundary point k = (1, 0, 0)", "band_gap_with_spin_orbit_eV": 2.75}, "ground_state": {"method": "r²SCAN+rVV10", "program": "dft", "energy_above_hull_meV_per_atom": 20, "band_gap_eV": 2.15, "magnetic_order": "none"}, "notes_on_the_results": {"notes": ["The gap with spin–orbit coupling is HSE06's, less the 0.02 eV that the coupling takes from the gap in r²SCAN on this structure.", "The remaining notes are on the crystal's structure and ground state.", "The crystal's relaxation moved far from the starting structure."]}, "run_times": {"this_property": ["HSE06 single point with band energies (13 atoms, 30 k-points, bands at 7 k-points): 41 s on 16 vCPUs (Intel Xeon).", "r²SCAN single point, 2 runs (13 atoms): 10 s (30 k-points) and 27 s (120 k-points) on 4 vCPUs (Intel Xeon).", "r²SCAN single point with band energies (13 atoms, 30 k-points, bands at 82 k-points): 10 s on 16 vCPUs (Intel Xeon).", "r²SCAN single point with band energies (13 atoms, 30 k-points, bands at 35 k-points): 13 s on 4 vCPUs (Intel Xeon).", "r²SCAN+SOC single point with band energies (13 atoms, 30 k-points, with a search for the band edges over many further k-points): 25 s on 16 vCPUs (Intel Xeon).", "Together these used 24 vCPU-minutes.", "Of these, the runs added for a study of the band edges with spin–orbit coupling (methods run: r²SCAN, r²SCAN+SOC) used 13 vCPU-minutes.", "A calculation may also rest on runs that weren't added for it."]}}